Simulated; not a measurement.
{"formula": "Sr2MgBiP", "space_group": "Cmc2_1", "property": "band gap", "method": {"name": "HSE06, without phonons or spin–orbit coupling, but for the values that name the coupling", "program": "dft", "known_error": "In our tests on 56 compounds of Tl, Pb or Bi, HSE06 without spin–orbit coupling missed the measured gap by 0.5 eV on average, and was usually too wide."}, "notes": ["The change that spin–orbit coupling makes to the gap is from HSE06 made self-consistent with it.", "In our tests on 16 gaps under 4 eV, HSE06 with the coupling was 0.2 eV narrower than measured on average, and it can be 1 eV narrower in an ionic crystal.", "Coordinates of k are in the reciprocal axes of the conventional cell."], "structure": {"cell": {"a": 4.61, "b": 17.952, "c": 7.298}, "sites": [["Sr", "4a", 0, 0.0231, 0], ["Sr", "4a", 0, 0.1891, 0.2818], ["Mg", "4a", 0, 0.4083, 0.1444], ["Bi", "4a", 0, 0.1749, 0.7551], ["P", "4a", 0, 0.4454, 0.7905]], "relaxed_in": "r²SCAN+rVV10", "starting_structure": "a calculated one from the Open Quantum Materials Database"}, "values": {"band_gap_eV": 1.34, "gap_type": "indirect", "valence_top_at": "Γ", "conduction_bottom_at": "zone-boundary point k = (0, 1, 0)", "least_direct_gap_eV": 1.66, "least_direct_gap_at": "Γ", "band_gap_with_spin_orbit_eV": 0.95, "least_direct_gap_with_spin_orbit_eV": 1.29}, "ground_state": {"method": "r²SCAN+rVV10", "program": "dft", "energy_above_hull_meV_per_atom": 68, "band_gap_eV": 1.12, "band_gap_with_spin_orbit_eV": 0.77, "magnetic_order": "none"}, "run_times": {"this_property": ["HSE06 single point with band energies (10 atoms, 48 k-points, bands at 2 k-points): 96 s on 16 vCPUs (Intel Xeon).", "HSE06 single point (10 atoms, 36 k-points): 58 s on 16 vCPUs (AMD EPYC).", "HSE06+SOC single point (10 atoms, 36 k-points): 6.6 min on 16 vCPUs (Intel Xeon).", "Together these used 2.4 vCPU-hours."]}}